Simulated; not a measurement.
{"formula": "MnFe2F6", "space_group": "P4_2/mnm", "property": "orbital make-up of the electronic states", "method": {"name": "r²SCAN+U (U = 1.7 eV on Mn and 2.5 eV on Fe), with Löwdin's projections of the states", "program": "our DFT code", "known_error": "In our tests on eleven compounds of Cr to Ni, VASP's U, which acts on other orbitals than our DFT code's, gave the d states 1 to 9 points more of the valence edge, in one made the lowest empty state another band's, and moved the d states' centre up by up to 0.4 eV and the anion's p down by up to 0.6 in the five where those were compared, while another choice of orbitals often changes a share by 10 to 60% of itself."}, "notes": ["Our DFT code projects the states on free atoms' orbitals, made orthogonal by Löwdin's method, and our own script averages over energy, so counts and shares are approximate.", "A shell's centre is the mean energy of the middle 80% of its filled states, over all its element's atoms, and its marks are the means around their 10% and 90% points. Its count includes its share of the bonds, so a formally empty shell has one too.", "What a shell has below the lowest energy that is counted, as in the 2s bands of N, O and F, is left out, so its count can be short.", "Energies are from the valence-band top, and states are counted down to −12 eV. A shell may have gaps between its marks, so its centre is a mean and needn't be a level. Weight in a distant band can pull a mark far out, and the centre too.", "The U lowers the filled states of the shell that it acts on and raises the empty ones, so these figures depend on its size.", "The shares of the highest filled and the lowest empty state are means over any states that are degenerate with them. Those within 0.3 eV can differ, since a flatter band nearby can outweigh that state.", "The remaining notes are on the crystal's structure and ground state.", "In our tests on five chlorides and bromides, the gap in r²SCAN with a U was up to 1.5 eV too narrow. We have tested no fluoride, whose gap may be several eV too narrow.", "r²SCAN+U can choose the wrong magnetic order, or give one to a crystal that really has none."], "caution": "Some of these results are doubtful; see the notes after them.", "structure": {"cell": {"a": 4.768, "c": 9.95}, "sites": [["Mn", "2a", 0, 0, 0], ["Fe", "4e", 0, 0, 0.3334], ["F", "4f", 0.3071, 0.3071, 0], ["F", "8j", 0.2986, 0.2986, 0.3322]], "relaxed_in": "r²SCAN+U (U = 1.7 eV on Mn and 2.5 eV on Fe)", "starting_structure": "a calculated one from the Alexandria database"}, "values": {"filled_shells": {"Mn 3d": {"electrons_per_atom": 5.1, "centre_eV": -2.6, "lower_mark_eV": -6.0, "upper_mark_eV": -1.1}, "Fe 3d": {"electrons_per_atom": 6.1, "centre_eV": -3.29, "lower_mark_eV": -6.6, "upper_mark_eV": -0.3}, "F 2p": {"electrons_per_atom": 5.7, "centre_eV": -5.43, "lower_mark_eV": -6.9, "upper_mark_eV": -3.4}}, "shares_within_0.3_eV_of_the_valence_band_top_percent": {"Fe 3d": 92, "F 2p": 5, "Mn 3d": 2, "the rest": 1}, "shares_within_0.3_eV_of_the_conduction_band_bottom_percent": {"Fe 3d": 2, "F 2p": 2, "the rest": 96}, "shares_of_the_highest_filled_state_percent": {"Fe 3d": 83, "F 2p": 8, "Mn 3d": 6, "the rest": 2}, "shares_of_the_lowest_empty_state_percent": {"Fe 3d": 1, "F 2p": 1, "the rest": 98}}, "ground_state": {"method": "r²SCAN+U", "program": "our DFT code", "energy_above_hull_meV_per_atom": 2, "magnetic_order": "antiferromagnetic"}, "notes_on_the_results": {"notes": ["The rest of the states lies in shells that aren't named, such as most elements' outer s, or in no orbital, as between the atoms. At the conduction-band bottom it is so large that the named shells are a poor description. Most metals' empty p shells aren't projected on, so their neighbours' counts and shares take in part of that weight.", "The remaining notes are on the crystal's structure and ground state.", "The electrons with a U may settle in several states, and this is the lowest that a search found in this cell."]}, "run_times": {"this_property": ["Our DFT code, r²SCAN+U single point with density of states (18 atoms, 108 k-points, 864-point k-mesh for the density of states, spin-polarised): 61 s on 16 vCPUs (AMD EPYC)."]}}